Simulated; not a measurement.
{"formula": "BaAgPuS3", "space_group": "Cmcm", "property": "band gap", "method": {"name": "HSE06, without phonons or spin–orbit coupling", "program": "dft", "known_error": "We have no test on such magnets, and in our tests on four magnetic dioxides of actinides HSE06 missed the measured gap by 0.3 eV on average."}, "notes": ["The least direct gap is taken within one spin.", "HSE06 with spin–orbit coupling isn't set up here for magnets.", "Spin–orbit coupling, which is left out, splits a partly filled f shell, and may change this gap markedly.", "Coordinates of k are in the reciprocal axes of the conventional cell.", "The remaining notes are on the crystal's structure and ground state.", "A partly filled 5f shell has several states in r²SCAN, and a calculation can end in one that is up to 0.1 eV per atom above the lowest, with another gap and another ranking of the magnetic orders.", "r²SCAN puts the filled 5f levels of plutonium too high and the empty ones too low, so the real gap may be much wider than r²SCAN's.", "r²SCAN+rVV10 can choose the wrong magnetic order, or give one to a crystal that really has none."], "caution": "The crystal's structure or ground state is in some doubt; see the notes after the results.", "values": {"band_gap_eV": 1.63, "gap_type": "indirect", "valence_top_at": "Γ", "conduction_bottom_at": "zone-boundary point k = (0, 1, 0)", "least_direct_gap_eV": 1.83, "least_direct_gap_at": "zone-boundary point k = (0, 1, 0)", "band_gap_with_spin_orbit_eV": null}, "structure": {"cell": {"a": 4.169, "b": 13.641, "c": 10.421}, "sites": [["Ag", "4c", 0, 0.4696, 0.25], ["Ba", "4c", 0, 0.747, 0.25], ["Pu", "4a", 0, 0, 0], ["S", "4c", 0, 0.0782, 0.25], ["S", "8f", 0, 0.3644, 0.053]], "relaxed_in": "r²SCAN+rVV10", "starting_structure": "a calculated one from the Alexandria database"}, "ground_state": {"method": "r²SCAN+rVV10", "program": "dft", "energy_above_hull_meV_per_atom": 0, "band_gap_eV": 0.49, "band_gap_with_spin_orbit_eV": 0.51, "magnetic_order": "ferromagnetic", "kind_of_order_is_decided_in_this_method": false}, "notes_on_the_results": {"notes": ["Both edges belong to the majority spin.", "The remaining notes are on the crystal's structure and ground state.", "The ground state's moments on plutonium are the spins alone, without the orbital moments that spin–orbit coupling brings. The real moments on plutonium, and their order, may be quite different, or they may vanish.", "The magnetic order is undecided, since the lowest states are too close to rank with confidence.", "The gap depends on the order: in r²SCAN+rVV10 and on the same k-points, another state, with opposed spins and no net moment, has a gap that is 0.05 eV wider."]}, "run_times": {"this_property": ["HSE06 single point with band energies, 2 runs (12 atoms, 24 k-points, bands at 5 k-points, spin-polarised): 5.3 to 7.8 min each on 16 vCPUs (Intel Xeon).", "PBEsol+U single point, 2 runs (12 atoms, 12 k-points, spin-polarised): 15 to 26 s each on 4 vCPUs (Intel Xeon).", "PBEsol+U search for the lowest filling of the orbitals (12 atoms, 12 k-points, spin-polarised, light settings): 92 s on 4 vCPUs (Intel Xeon).", "Together these used 3.6 vCPU-hours."]}}